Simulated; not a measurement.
{"formula": "CaAlAsO", "space_group": "P6_3mc", "property": "phonon spectrum", "method": {"name": "harmonic phonons by finite displacements in r²SCAN", "program": "The DFT code for the forces and phonopy 4.13 for the interpolation, with our own scripts for the force constants and sums", "known_error": "In our tests of r²SCAN on insulators without moments, the highest optical frequency at Γ, without any longitudinal shift, was typically 1.3% from the measured one (91 crystals) and the entropy at 298 K 1.2% (62), with nine in ten within about 6 and 4%, but one soft polar mode was 30% too low."}, "notes": ["The force constants are from frozen waves at 8 distinct wavevectors, on a superlattice that is at least 15 Å across.", "The LO–TO splitting is from Born charges and ε∞ found by perturbation theory with r²SCAN.", "The sums over the modes are given whether or not the crystal survives to each temperature, and leave out anharmonicity and thermal expansion.", "An instability between the calculated wavevectors could be missed, as could a weak one to a uniform strain.", "The Debye temperature is that of a Debye spectrum with the same mean frequency, and can lie far from the usual one, which rests on the sound waves.", "The dispersion's lines are in the reciprocal axes of the conventional cell, and run from Γ up to the wave that doubles the primitive cell. A point with * is interpolated, which is least sure for the lowest branches, and can make a real mode imaginary. At ζ = 0 the longitudinal modes have their shift for that direction.", "The remaining notes are on the crystal's structure and ground state.", "The gap in r²SCAN is typically 20 to 30% too narrow, by our tests."], "structure": {"cell": {"a": 3.898, "c": 11.277}, "sites": [["Ca", "2b", "1/3", "2/3", 0], ["Al", "2a", 0, 0, 0.2195], ["As", "2b", "1/3", "2/3", 0.3025], ["O", "2a", 0, 0, 0.0642]], "relaxed_in": "r²SCAN", "starting_structure": "a calculated one from the Alexandria database"}, "values": {"has_imaginary_modes": false, "highest_frequency_cm-1": 795, "optical_frequencies_at_gamma_cm-1": [77, 77, 122, 122, 130, 144, 144, 176, 197, 304, 304, 305, 305, 320, 335, 358, 358, 361, 361, 729, 795], "frequencies_at_zone_boundary_cm-1": {"A": [50, 50, 50, 50, 82, 82, 136, 136, 136, 136, 219, 219, 305, 305, 305, 305, 337, 337, 359, 359, 359, 359, 795, 795], "M": [94, 98, 101, 124, 131, 154, 163, 176, 181, 184, 230, 241, 295, 298, 319, 321, 323, 338, 345, 347, 415, 438, 711, 716], "L": [97, 97, 110, 110, 145, 145, 170, 170, 183, 183, 235, 235, 296, 296, 319, 319, 330, 330, 346, 346, 429, 429, 714, 714]}, "dispersion_cm-1": {"(ζ, 0, 0)": {"ζ = 0": [0, 0, 0, 77, 77, 122, 122, 130, 144, 152, 176, 197, 304, 305, 305, 312, 320, 335, 358, 361, 361, 452, 729, 795], "ζ = 1/8*": [43, 44, 77, 84, 96, 113, 130, 148, 151, 163, 174, 188, 302, 305, 310, 312, 319, 323, 353, 359, 386, 453, 726, 772], "ζ = 1/4": [74, 87, 96, 97, 114, 134, 146, 160, 171, 184, 185, 197, 299, 302, 306, 313, 324, 332, 348, 351, 401, 455, 719, 736], "ζ = 3/8*": [89, 93, 102, 121, 123, 142, 158, 172, 180, 197, 216, 223, 296, 299, 312, 320, 322, 337, 343, 350, 408, 449, 713, 719], "ζ = 1/2": [94, 98, 101, 124, 131, 154, 163, 176, 181, 184, 230, 241, 295, 298, 319, 321, 323, 338, 345, 347, 415, 438, 711, 716]}, "(ζ, ζ, 0)": {"ζ = 0": [0, 0, 0, 77, 77, 122, 122, 130, 144, 152, 176, 197, 304, 305, 305, 312, 320, 335, 358, 361, 361, 452, 729, 795], "ζ = 1/6*": [89, 98, 100, 113, 115, 133, 160, 168, 170, 189, 190, 200, 300, 301, 308, 311, 323, 330, 355, 356, 398, 446, 716, 728], "ζ = 1/4": [92, 121, 128, 135, 138, 144, 172, 178, 191, 199, 216, 216, 301, 301, 315, 316, 318, 324, 356, 356, 396, 423, 710, 714], "ζ = 1/3*": [106, 106, 141, 150, 150, 166, 166, 166, 212, 212, 213, 218, 305, 305, 312, 315, 315, 321, 353, 353, 402, 402, 708, 711], "ζ = 1/2": [94, 98, 101, 124, 131, 154, 163, 176, 181, 184, 230, 241, 295, 298, 319, 321, 323, 338, 345, 347, 415, 438, 711, 716]}, "(0, 0, ζ)": {"ζ = 0": [0, 0, 0, 77, 77, 122, 122, 130, 144, 144, 197, 232, 304, 304, 305, 305, 335, 339, 358, 358, 361, 361, 794, 795], "ζ = 1/8*": [13, 13, 21, 75, 75, 123, 123, 125, 144, 144, 199, 231, 304, 304, 305, 305, 335, 339, 358, 358, 361, 361, 795, 795], "ζ = 1/4*": [26, 26, 42, 69, 69, 114, 127, 127, 142, 142, 205, 229, 305, 305, 305, 305, 335, 339, 358, 358, 360, 360, 795, 795], "ζ = 3/8*": [38, 38, 60, 60, 62, 99, 131, 131, 139, 139, 213, 225, 305, 305, 305, 305, 336, 338, 359, 359, 360, 360, 795, 795], "ζ = 1/2": [50, 50, 50, 50, 82, 82, 136, 136, 136, 136, 219, 219, 305, 305, 305, 305, 337, 337, 359, 359, 359, 359, 795, 795]}}, "density_of_states": {"bin_width_cm-1": 40, "percent_of_modes": [0, 2, 13, 13, 16, 6, 0, 17, 16, 1, 6, 1, 0, 0, 0, 0, 0, 5, 2, 0]}, "mean_frequency_cm-1": 277, "mean_frequency_by_element_cm-1": {"Ca": 186, "Al": 356, "As": 171, "O": 393}, "debye_temperature_of_the_mean_frequency_K": 531, "widest_gap_cm-1": 253, "branch_groups": [{"branches": 12, "range_cm-1": [0, 241], "kinetic_energy_percent": {"Ca": 44, "As": 41}}, {"branches": 10, "range_cm-1": [295, 455], "kinetic_energy_percent": {"Al": 41, "O": 40, "As": 11}}, {"branches": 2, "range_cm-1": [708, 795], "kinetic_energy_percent": {"O": 64, "Al": 36}}], "zero_point_energy_meV_per_atom": 51.4, "vibrational_free_energy_meV_per_atom": {"50 K": 51, "100 K": 49, "200 K": 37, "298 K": 16, "600 K": -87, "1000 K": -281}, "vibrational_entropy_J_per_K_mol_atoms": {"50 K": 1.6, "100 K": 6.4, "200 K": 16.5, "298 K": 24.3, "600 K": 40.1, "1000 K": 52.5}, "isochoric_heat_capacity_J_per_K_mol_atoms": {"50 K": 3.9, "100 K": 10.6, "200 K": 18.0, "298 K": 21.1, "600 K": 23.8, "1000 K": 24.5}, "isochoric_specific_heat_at_298_K_J_per_g_K": 0.533, "mean_on_site_force_constant_N_per_m": {"Ca": 93, "Al": 245, "As": 162, "O": 178}, "rms_displacement_along_one_axis_at_298_K_Å": {"Ca": 0.092, "Al": 0.083, "As": 0.082, "O": 0.092}, "rms_displacement_along_one_axis_at_0_K_Å": {"Ca": 0.051, "Al": 0.049, "As": 0.041, "O": 0.059}, "rms_displacement_by_axis_at_298_K_Å": {"Ca": {"c": 0.101, "perpendicular to c": 0.087}, "Al": {"c": 0.08, "perpendicular to c": 0.084}, "As": {"c": 0.09, "perpendicular to c": 0.077}, "O": {"c": 0.081, "perpendicular to c": 0.096}}}, "ground_state": {"method": "r²SCAN", "program": "dft", "energy_above_hull_meV_per_atom": 44, "magnetic_order": "none"}, "notes_on_the_results": {"notes": ["The optical frequencies at Γ are without the shift of the longitudinal modes, which takes none above the highest.", "The zone's boundary is listed only where a wave doubles the cell. The softest mode there has 50% of its kinetic energy on As, 23% on Ca and 18% on Al, and moves the atoms mostly perpendicular to c."]}, "run_times": {"this_property": ["r²SCAN single point, 9 runs (8 atoms, 192 k-points): 12 to 24 s each on 4 vCPUs (AMD EPYC), summing to 3.1 min.", "r²SCAN single point, 51 runs: from 10 s (16 atoms, 96 k-points) to 33 s (32 atoms, 48 k-points) on 16 vCPUs, summing to 18 min.", "r²SCAN DFPT permittivity and Born charges with their ground state (8 atoms, 147 k-points, 484-point k-mesh for the density and further k-points of its own for the field's response): 70 s on 4 vCPUs (AMD EPYC).", "phonopy, phonon spectrum and thermal properties from given force constants (8 atoms): 2 s on 4 vCPUs (AMD EPYC).", "phonopy, phonon density of states from given force constants (8 atoms): 2 s on 4 vCPUs (AMD EPYC).", "phonopy, phonon dispersion from given force constants (8 atoms): 1 s on 4 vCPUs (AMD EPYC).", "Together these used 5.1 vCPU-hours."]}}